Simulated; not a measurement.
{"material": "NiSn with Sb on 5 of 10 Sn sites", "family": "alloyed compounds of solder joints and wire bonds", "design": {"compound": "NiSn", "pad_additive": "none", "pad_percent": 50, "solder_additive": "Sb", "solder_percent": 50}, "formula": "Ni2SnSb", "started_from": "a structure of the plain compound from a list of calculated crystals, which a learned potential may have relaxed", "space_group_of_that_start": "P6_3/mmc", "method": "r²SCAN, at 0 K, with the cell and atoms relaxed and without spin–orbit coupling", "check_against_measurements": {"summary": "For plain compounds the change of volume passed its check against diffraction, where differences between two missed by 1.6 percentage points (root mean square, 106 crystals), or 2.1 for those of Fe and Co (19). So did an additive's effect on it in alloys without Fe or Co, missing by 0.8 in 10 series. The heat was compared with calorimetry on 52 crystals, and on 11 additions, whose effects it missed by 3.7 kJ for each mole of atoms, against a bar of 2.5, and the energy above rivals is unchecked.", "properties": {"change of volume": {"bar": "missed, with an error in an additive's effect of 1.01 percentage points in alloys with Fe or Co, the only ones that missed, against a bar of 1 and 1.7 for predicting no change", "least_change_taken_as_resolved": "2.2 percentage points"}, "heat of reaction": {"bar": "missed, with an error in a change of 11 kJ for each mole of atoms, against a bar of 8 and 27 for predicting no change", "least_change_taken_as_resolved": "11.1 kJ/mol of atoms"}}}, "warnings": "The compound is in the lowest of the ordered structures that were tried, which isn't always the one that is known, and it may form only when hot or under pressure. Most measured compounds of Cu, Ni, Fe and Co give out more heat than is calculated, so a positive heat needn't mean that one doesn't form. The rivals are the elements and a list of binary compounds, calculated in the same way, with no solid solutions or ternary compounds. Phonons aren't tested.", "volume_change_on_forming_from_the_solid_elements_percent": -15.27, "heat_of_formation_kJ_per_mole_of_atoms": -27.74, "energy_above_its_rivals_kJ_per_mole_of_atoms": -2.28, "rivals_lowest_mixture_by_shares_of_the_atoms": {"NiSb": 0.5, "NiSn": 0.5}, "largest_move_of_an_atom_on_relaxing_angstrom": 0.01, "largest_strain_of_the_cells_shape_percent": 0.9, "passes_the_test_of_stability": true, "test_of_stability": "On relaxing, no atom moves by over 0.6 Å and the cell's shape strains by at most 12%. The crystal also lies at most 5 kJ for each mole of atoms above its rivals, or, if the compound without additives already lies above its own rivals, at most 5 kJ more than that.", "volume_cubic_angstrom_per_atom": 16.987, "density_g_per_cm3": 8.745, "structure_before_relaxing": {"cell_angstrom": [[3.9532, 0.0, 0.0], [-1.9766, 3.4235, 0.0], [0.0, 0.0, 5.0089]], "symbols": ["Ni", "Ni", "Sb", "Sn"], "fractional_positions": [[0.0, 0.0, 0.25], [0.0, 0.0, 0.75], [0.66667, 0.33333, 0.5], [0.33333, 0.66667, 0.0]]}, "structure_after_relaxing": {"cell_angstrom": [[3.9389, 0.0, -0.0], [-1.9694, 3.4112, 0.0], [0.0, -0.0, 5.0572]], "symbols": ["Ni", "Ni", "Sb", "Sn"], "fractional_positions": [[0.0, 0.0, 0.25281], [0.0, 0.0, 0.74719], [0.66667, 0.33333, 0.5], [0.33333, 0.66667, -0.0]]}, "additives_sites": "One ordered arrangement, the lowest that the learned potential PET-MAD found on relaxing candidates. It also gave the starting volume.", "unused_percentage": "Where the design's additive is \"none\", nothing is added, and the percentage beside it has no effect.", "run_times": ["search of arrangements with the learned potential PET-MAD (20 atoms): 70 s on 16 vCPUs (AMD EPYC).", "r²SCAN relaxation of the cell, 2 runs (4 atoms): 114 to 206 s each on 4 vCPUs (Intel Xeon).", "r²SCAN bands in the DFT code (4 atoms): 10 s on 16 vCPUs (AMD EPYC)."]}